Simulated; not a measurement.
{"formula": "ScNi2Sn", "space_group": "P6_3/mmc", "property": "optical response and colour of a metal", "method": {"name": "r²SCAN", "program": "dft", "known_error": "In our tests on 21 metals, its reflectance near 633 nm missed the measured one by 4 percentage points in the median, but by 19 to 28 in copper, TiN and AuAl₂, and in an earlier test by 38 in VN."}, "notes": ["The spectrum is that of independent particles, without local fields or spin–orbit coupling. The free electrons' damping isn't calculated, but taken as 0.1 eV. The transitions between bands are smeared by 0.1 eV, and their lifetimes, which would smooth peaks and dips, are left out.", "A reflectance is a flat surface's at normal incidence, and the colour is that of its mirror reflection in daylight. They and ε are means over polarisations. The film is free-standing and has that mean ε, and the sunlight is AM1.5G. The sphere is far smaller than the wavelength, and a value for a range is a mean over photon energy. The dip is the lowest clear local minimum from 390 to 750 nm, and its place is only rough.", "The lowest plasmon is taken as the first energy at which ε₁ rises through zero with an ε₂ under 2, or under 5 if that zero is sharp. The strongest peak of energy loss can lie far higher. Over 8 eV ε₁ often grazes zero, so the plasmon can be many eV wide, and another zero could have counted. Its energy hasn't been tested against measurement."], "caution": "The crystal's structure or ground state is in some doubt; see the notes after the results.", "structure": {"cell": {"a": 4.335, "c": 7.584}, "sites": [["Sc", "2a", 0, 0, 0], ["Ni", "4f", "1/3", "2/3", 0.5917], ["Sn", "2c", "1/3", "2/3", 0.25]], "relaxed_in": "r²SCAN", "starting_structure": "a calculated one from the Open Quantum Materials Database"}, "values": {"unscreened_plasma_energy_of_free_electrons_eV": 3.29, "least_unscreened_plasma_energy_over_polarisations_eV": 2.26, "polarisation_of_plasmon_and_onset": "along c", "lowest_plasmon_eV": 13.95, "interband_onset_eV": null, "reflectance_percent": {"450 nm": 43, "550 nm": 46, "633 nm": 48, "650 nm": 48}, "permittivity_at_633_nm": {"ε1": 8.4, "ε2": 19}, "dip_in_reflectance": {"wavelength_nm": 440, "reflectance_percent": 42}, "interband_ε2": {"0.5 eV": 19, "0.75 eV": 9.6, "1 eV": 18, "1.25 eV": 24, "1.5 eV": 20, "2 eV": 18, "3 eV": 15, "5 eV": 12}, "colour_CIELAB": {"L*": 73, "a*": 0, "b*": 3, "C*": 3}, "sunlight_absorbed_by_an_opaque_piece_percent": 51, "daylight_through_a_10_nm_film_percent": 26, "width_of_hyperbolic_range_eV": 0.18, "absorption_of_a_small_sphere_in_water_um2_per_um3": {"400 to 700 nm": 11, "700 to 1350 nm": 5.3}, "mean_interband_ε2_from_800_to_2500_nm": 18}, "ground_state": {"method": "r²SCAN", "program": "dft", "energy_above_hull_meV_per_atom": 12, "magnetic_order": "none"}, "notes_on_the_results": {"notes": ["The free electrons' plasma energy is 3.29 eV (2.3 across c and 4.7 along c). The plasmon is given for light polarised along c, where the crystal conducts best. That polarisation's ε₁ first rises through zero at 1.13 eV, but with an ε₂ of 7.6 that is too damped to count as a plasmon. The lowest zero that is sharp, or has little loss, is the plasmon at 13.95 eV.", "Up to 8 eV, the mean ε₂ of the transitions between bands has local peaks of 19 at 0.5 eV, 25 at 1.2 eV, 19 at 2.0 eV and 18 at 3.3 eV. For light polarised along c, the ε₂ of the transitions between bands is already over 1 at 0.3 eV, the lowest energy that is looked at, so no onset is given. A clear window, in which it stays under 1 just above the plasmon, is looked for only where the plasmon lies under 5 eV.", "At 633 nm, depending on the polarisation, it reflects 45% across c and 53% along c, a contrast of 7 points by the unrounded values.", "Between 0.5 and 5 eV, a small sphere of it in water absorbs with its most prominent peak at 1.13 eV, where its cross-section for each volume is 5.8 μm² per μm³ and ε is −0.16 + 7.6i for the polarisation that absorbs most. By 5 eV that cross-section has risen further, to 49. The sphere's plasmon needs ε₁ near −3.5 and a small ε₂.", "From 0.68 eV to 0.86 eV the crystal is hyperbolic: ε₁ is negative for one polarisation and positive for another, and in both larger in size than ε₂. The loss matters least at 0.76 eV, where ε is 21 + 12i across c and −18 + 11i along c. Its lower end is set by the positive ε₁, and just beyond it ε is 14 + 15i across c. Its upper end is set by the negative ε₁, and just beyond it ε is −10 + 10i along c.", "The remaining notes are on the crystal's structure and ground state.", "Another structure of this formula, a measured one (COD 1522180) in space group Fm-3m, lies 7 meV per atom below the crystal."]}, "run_times": {"this_property": ["r²SCAN single point with independent-particle optics (8 atoms, 600 k-points, 130 bands, k·p interpolation between the k-points): 89 s on 4 vCPUs (AMD EPYC)."]}}